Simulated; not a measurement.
{"property": "core-level binding energies and their shifts (XPS)", "surface": "Si₀.₅Ge₀.₅(100)-(2×1), with one H on each dimer atom", "species": "What this step leaves on the surface.", "step": "Ligand exchange on a hydrogen-ended face, on Si₀.₅Ge₀.₅(100)-(2×1), with one H on each dimer atom: Hf(NEtMe)₄ binds at Si–H and loses NEtMe as HNEtMe", "equation": "Si–H* + Hf(NEtMe)₄ → Si–Hf(NEtMe)₃* + HNEtMe", "notation": "A star marks what is bound to the surface. NEtMe is ethylmethylamido.", "molecules": ["Hf(NEtMe)₄, tetrakis(ethylmethylamido)hafnium (TEMAH)", "HNEtMe, ethylmethylamine"], "structure_from": "r²SCAN+rVV10 in our DFT code relaxed it, after a search with a learned potential. In that functional the step's energy is -0.27 eV, where a negative one is downhill. That doesn't show that the step occurs, and the product may have lower forms.", "series": ["Core levels after a step on several surfaces: Hf(NEtMe)₄ binds at X–H and loses NEtMe as HNEtMe, changing the surface", "Core levels after a step on Si₀.₅Ge₀.₅(100)-(2×1), with one H on each dimer atom: HfL₄ binds at Si–H and loses L as HL, changing the ligand L"], "slab": "The slab was cut from the bulk crystal, with 7 atomic layers and an H-capped back. The lowest 2 layers and their H are held. Here its cell has 28 Si, 28 Ge, 47 H, Hf, 9 C and 3 N in all, on 1.22 nm², which makes 0.82 of the added species per nm². The alloy is one random arrangement, with each layer half Ge and every dimer Si–Ge, whereas Ge gathers at a real face.", "definition": "A binding energy is the energy that takes one electron out of that atom's core shell, with the other electrons relaxed and the nuclei held, as in the main line of an X-ray photoelectron spectrum (XPS). It counts from the clean face's vacuum level, with the substrate's own lines held where they are on the clean face, as spectra are aligned in practice. A measured spectrum counts from the sample's Fermi level, and so lies several eV lower, so it's the distances between the lines here, the substrate's included, that compare with one. A shift is this line less the other, so that a positive one is a higher binding energy. Its initial-state part is the change in the depth of the shell's Kohn–Sham level without a hole, and its final-state part is the rest, which is negative where the hole is better screened. Satellites, multiplets and vibrations are left out.", "method": "Plane-wave PAW DFT in VASP 6.6.1, in r²SCAN, HSE06 and PBEsol, all on that one structure, with a cutoff of 450 eV, real-space projectors, Gaussian smearing of 0.05 eV, a shifted 2×2 mesh, and the Coulomb kernel cut off across the vacuum. The PAW files are Si_GW, Ge_d, H, Hf_sv_GW, C and N_GW. Each energy is the difference of two self-consistent total energies, with and without the hole (ΔSCF). The hole is spherical and has no spin, and the rest of the core is frozen. The runs have no spin. The electron leaves the slab. Our own classical correction turns the thin slab, with a hole in every cell, into a thick solid with one hole. It treats the hole as a charge in a layered dielectric (after Komsa and Pasquarello, Phys. Rev. Lett. 110, 095505, 2013), whose permittivity is the slab's own answer to a field in r²SCAN. With a hole the bands' fillings are held, with few or no empty bands, so VASP's warnings of too few bands and of their order are expected. The energy is minimised until a step gains under 3 meV, or for at most 16 steps (twice, if those still gain over 30), in PBEsol from the ground state's orbitals, and then in each other functional from the last one's. That aims at the state which grows out of the ground state, though where the hole pulls an empty level down, electrons can drift into it. Ge's 3d shell is in the valence, so a hole in its 3p shell stands in for one in 3d. HSE06 took one point of that mesh, plus r²SCAN's change from there to the whole mesh. Charges are Bader's, from critic2, and count the hole's own. They're only a rough guide to a shift, since a hole makes its atom's basin swell, and the border between two atoms of one element moves easily. So a species' gain of Bader electrons overstates what the hole draws from the slab, most of all where its atom is bonded to the surface. A bond here is a distance within about 0.4 Å of the sum of two covalent radii.", "scale": "The calculation gives only differences, so each functional is made to match one measured line of each element, which no shift depends on: Hf 4f7/2 at 14.2 eV from the Fermi level in hafnium (as given by the X-Ray Data Booklet), with HSE06 made to match r²SCAN on HfCl4 gas instead; N 1s at 405.52 eV in NH3 gas (as given by Jana and Herbert, 2023); C 1s at 290.84 eV in CH4 gas (as given by Wang and Chong, 2025); Si 2p3/2 at 107.1 eV in SiH4 gas (our estimate from the 107.3 eV that Ozaki et al., 2016 give for Si 2p, which we take for the doublet's centre); Ge 3d5/2 at 36.85 eV in GeH4 gas (our estimate from the unresolved doublet's 36.9 eV in Perry and Jolly, 1973, on a later calibration). ", "known_errors": "Our lab check was on bare and ended faces of Si, Ge, diamond and SiC, small organic molecules on Si and Ge, and bare III–V faces. r²SCAN missed 31 measured shifts between two lines of one element in one sample by 0.12 eV on average, or 25% of their mean size (HSE06 by 0.12 eV and PBEsol by 0.14 eV), and by 0.6 at most, and had the right sign in 24 of the 25 of 0.2 eV or more. It missed 6 distances between lines of unlike elements by 0.17 eV on average, or 0.06% (HSE06 by 0.16 eV and PBEsol by 0.24 eV), and by 0.3 at most. In a change of those from one species or surface to another it missed by 0.23 eV, or 25% of the changes' mean size. That met our own marks. It had no case like this one, with such a species on this sort of substrate, so these values' errors may be larger. A transition metal's own line in a compound is less sure: r²SCAN missed 6 measured shifts of Ti, Cr, Fe and Co between gases by 0.45 eV on average, or 18% (HSE06 by 0.30 eV). The scale of Hf is set in a metallic crystal, and carries over to other materials less well. On such scales r²SCAN's binding energies of gases were off from measurements by -0.1 to +0.1 eV for Sn, -1.2 to -0.3 eV for Ti, -1.1 to -0.3 eV for Cr, +0.3 to +0.4 eV for Fe and +0.2 to +0.9 eV for Co (at most 0.3%), and no other element was tested. A distance between such a line and another element's has that error too, and shifts between like compounds should be surer. On the molecules by which we chose the PAW files, r²SCAN's shifts differed on average from those of all-electron PySCF, whose whole core relaxes, by 0.04 eV for Hf (2%; 3 molecules; 0.25 eV in the final-state part alone), 0.04 eV for N (1%; 8 molecules; 0.02 eV in the final-state part alone), 0.05 eV for C (1%; 10 molecules; 0.03 eV in the final-state part alone), 0.18 eV for Si (7%; 6 molecules; 0.11 eV in the final-state part alone) and 0.04 eV for Ge (1%; 5 molecules; 0.10 eV in the final-state part alone). In tests on a few insulators and semiconductors, a line moved by 0.03 eV on average and 0.16 at most with the holes twice as far apart, at the same coverage (21 holes, in PBEsol); by 0.03 eV on average and 0.10 at most with a thicker slab (9 holes, in PBEsol); by 0.01 eV on average and 0.08 at most with a finer k-mesh (15 holes, in PBEsol); by 0.03 eV on average and 0.13 at most with a cutoff of 600 eV and exact projectors (9 holes, in r²SCAN). Between our thin slabs of one compound, the distance of the substrate's own lines from each other varies by up to about 0.4 eV (0.7 in SrTiO₃). No shift of a surface species from a free molecule was checked against measurements, and such a one also has the error of the face's vacuum level. The lines are for this coverage, and include the field of the species in the other cells. In three PBEsol tests outside metals, a quarter of the coverage moved a line by 0.14 to 0.37 eV, or 14 to 27% of the species' change to the vacuum level. A line also depends on its structure: bonds 0.02 Å shorter moved one molecule's Hf 4f by 0.22 eV.", "substrate": {"about": "Its own lines are of a hole on one atom near the clean slab's middle, which is only 4 Å under its outermost atoms, moved by their initial-state shifts to the mean of that element's atoms there.", "binding_energy_eV": {"Si 2p3/2": {"r²SCAN": 103.95, "HSE06": 104.0, "PBEsol": 104.08}, "Ge 3d5/2": {"r²SCAN": 33.63, "HSE06": 33.68, "PBEsol": 33.69}}, "standard_deviation_of_those_atoms'_levels_in_r²SCAN_eV": {"Si": 0.18, "Ge": 0.12}, "electronic_permittivity_in_the_slab's_middle_in_r²SCAN": 12.4, "change_of_the_vacuum_level_from_the_clean_face's_in_r²SCAN_eV": -0.88}, "lines": [{"line": "Hf 4f7/2", "atom": "Hf1", "which_is": "Hf in C9H24HfN3, bonded to 3 N, and to Si of the surface", "atoms_like_it_with_itself": 1, "bond_lengths_ang": {"N": [2.0, 2.01, 2.01], "surface Si": [2.78]}, "height_over_the_clean_face's_outermost_heavy_atom_ang": 2.8, "binding_energy_eV": {"r²SCAN": 20.01, "HSE06": 19.96, "PBEsol": 19.75}, "shifts": [{"from": "free Hf(NEtMe)4's Hf bonded to 4 N", "eV": {"r²SCAN": -0.12, "HSE06": -0.17, "PBEsol": -0.11}, "initial-state_part_in_r²SCAN_eV": 1.23, "final-state_part_in_r²SCAN_eV": -1.35}], "in_r²SCAN": {"bader_charge_without_and_with_the_hole_e": [2.15, 1.99], "species'_gain_of_bader_electrons_with_the_hole": 0.44, "correction_for_the_hole's_images_already_included_eV": 3.03}}, {"line": "N 1s", "atom": "N2", "which_is": "N in C9H24HfN3, bonded to 2 C and Hf", "atoms_like_it_with_itself": 3, "bond_lengths_ang": {"C": [1.45, 1.45], "Hf": [2.0]}, "height_over_the_clean_face's_outermost_heavy_atom_ang": 3.0, "binding_energy_eV": {"r²SCAN": 402.7, "HSE06": 402.71, "PBEsol": 402.87}, "shifts": [{"from": "free Hf(NEtMe)4's N bonded to 2 C and Hf", "eV": {"r²SCAN": -0.05, "HSE06": -0.11, "PBEsol": -0.07}, "initial-state_part_in_r²SCAN_eV": 1.22, "final-state_part_in_r²SCAN_eV": -1.27}], "in_r²SCAN": {"bader_charge_without_and_with_the_hole_e": [-1.26, -1.21], "species'_gain_of_bader_electrons_with_the_hole": 0.2, "correction_for_the_hole's_images_already_included_eV": 3.05}}, {"line": "C 1s", "atom": "C3", "which_is": "C in C9H24HfN3, bonded to 3 H and N", "atoms_like_it_with_itself": 3, "bond_lengths_ang": {"H": [1.1, 1.1, 1.1], "N": [1.45]}, "height_over_the_clean_face's_outermost_heavy_atom_ang": 2.1, "binding_energy_eV": {"r²SCAN": 290.29, "HSE06": 290.3, "PBEsol": 290.22}, "shifts": [{"from": "free Hf(NEtMe)4's C bonded to 3 H and N (the mean of 4 such atoms, at 290.79 eV in r²SCAN, which lie from 290.73 to 290.92)", "eV": {"r²SCAN": -0.49, "HSE06": -0.51, "PBEsol": -0.54}, "initial-state_part_in_r²SCAN_eV": 1.01, "final-state_part_in_r²SCAN_eV": -1.5}], "in_r²SCAN": {"bader_charge_without_and_with_the_hole_e": [0.39, -0.76], "species'_gain_of_bader_electrons_with_the_hole": 0.14, "range_of_the_like_atoms'_initial-state_shifts_from_this_one_eV": [-0.22, 0.01], "correction_for_the_hole's_images_already_included_eV": 2.94}}, {"line": "C 1s", "atom": "C4", "which_is": "C in C9H24HfN3, bonded to 2 H, N and C", "atoms_like_it_with_itself": 3, "bond_lengths_ang": {"H": [1.09, 1.1], "N": [1.45], "C": [1.53]}, "height_over_the_clean_face's_outermost_heavy_atom_ang": 4.9, "binding_energy_eV": {"r²SCAN": 290.84, "HSE06": 290.85, "PBEsol": 290.83}, "shifts": [{"from": "free Hf(NEtMe)4's C bonded to 2 H, N and C", "eV": {"r²SCAN": 0.02, "HSE06": -0.01, "PBEsol": 0.0}, "initial-state_part_in_r²SCAN_eV": 1.01, "final-state_part_in_r²SCAN_eV": -0.99}], "in_r²SCAN": {"bader_charge_without_and_with_the_hole_e": [0.45, -0.71], "species'_gain_of_bader_electrons_with_the_hole": 0.16, "range_of_the_like_atoms'_initial-state_shifts_from_this_one_eV": [-0.04, 0.13], "correction_for_the_hole's_images_already_included_eV": 3.33}}, {"line": "C 1s", "atom": "C5", "which_is": "C in C9H24HfN3, bonded to 3 H and C", "atoms_like_it_with_itself": 3, "bond_lengths_ang": {"H": [1.09, 1.09, 1.09], "C": [1.53]}, "height_over_the_clean_face's_outermost_heavy_atom_ang": 4.3, "binding_energy_eV": {"r²SCAN": 289.86, "HSE06": 289.86, "PBEsol": 289.85}, "shifts": [{"from": "free Hf(NEtMe)4's C bonded to 3 H and C", "eV": {"r²SCAN": -0.24, "HSE06": -0.26, "PBEsol": -0.25}, "initial-state_part_in_r²SCAN_eV": 0.86, "final-state_part_in_r²SCAN_eV": -1.1}], "in_r²SCAN": {"bader_charge_without_and_with_the_hole_e": [0.0, -1.09], "species'_gain_of_bader_electrons_with_the_hole": 0.13, "range_of_the_like_atoms'_initial-state_shifts_from_this_one_eV": [-0.07, 0.06], "correction_for_the_hole's_images_already_included_eV": 3.27}}, {"line": "Si 2p3/2", "atom": "Si6", "which_is": "surface Si bonded to 3 Ge, and to Hf of the species", "atoms_like_it_with_itself": 1, "bond_lengths_ang": {"Ge": [2.41, 2.42, 2.47], "species Hf": [2.78]}, "height_over_the_clean_face's_outermost_heavy_atom_ang": 0.2, "binding_energy_eV": {"r²SCAN": 103.56, "HSE06": 103.65, "PBEsol": 103.74}, "shifts": [{"from": "the substrate's own line", "eV": {"r²SCAN": -0.39, "HSE06": -0.35, "PBEsol": -0.34}, "initial-state_part_in_r²SCAN_eV": -0.4, "final-state_part_in_r²SCAN_eV": 0.01}], "in_r²SCAN": {"bader_charge_without_and_with_the_hole_e": [-0.04, -0.76], "correction_for_the_hole's_images_already_included_eV": 2.6}}], "agreement_of_the_functionals": {"shifts_whose_sign_they_agree_on": 4, "shifts_whose_sign_they_disagree_on": 0, "other_shifts_within_0.1_eV_of_zero_in_one_or_more": 2, "their_mean_span": "0.04 eV, or 20% of the shifts' mean size"}, "clean_face's_top_atoms'_binding_energies_in_r²SCAN_eV": ["Si bonded to H and 3 Ge, 0.0 Å deep: 104.17", "Si bonded to H, Si and 2 Ge, 0.1 Å deep: 104.14", "Si bonded to H, 2 Si and Ge, 0.1 Å deep: 104.13", "Si bonded to Si and 3 Ge, 1.3 Å deep: 103.95"], "structure": {"about": "In Å, with z along the outward normal. The atoms with lines are numbered, and the rest of the species and the slab's nearest atoms follow.", "cell_ang": [[11.067, 0.0, 0.0], [0.0, 11.067, 0.0], [0.0, 0.0, 25.0]], "atoms": ["Hf1 0.00 0.00 0.00", "N2 1.86 0.68 0.23", "C3 2.71 -0.07 -0.67", "C4 -2.28 0.83 2.07", "C5 -3.70 0.99 1.54", "Si6 -0.80 0.25 -2.65", "N -1.25 1.12 1.09", "C -1.07 2.54 0.82", "H -3.87 0.32 0.69", "H -3.89 2.01 1.20", "H -4.43 0.76 2.32", "H -2.14 1.48 2.95", "H -2.14 -0.20 2.42", "H -1.98 3.02 0.42", "H -0.29 2.70 0.07", "H -0.77 3.09 1.73", "C -1.35 -3.87 0.14", "C -1.27 -2.52 0.83", "N 0.03 -1.87 0.72", "C 1.11 -2.63 1.31", "H -0.68 -4.60 0.60", "H -1.06 -3.77 -0.91", "H -2.36 -4.28 0.18", "H -2.03 -1.85 0.39", "H -1.54 -2.64 1.89", "H 2.03 -2.04 1.31", "H 1.32 -3.56 0.77", "H 0.88 -2.90 2.35", "C 3.36 0.93 2.20", "C 2.57 1.62 1.09", "H 3.87 1.68 2.81", "H 4.12 0.27 1.79", "H 2.70 0.35 2.84", "H 3.24 2.24 0.48", "H 1.83 2.29 1.53", "H 3.47 -0.68 -0.16", "H 3.23 0.59 -1.38", "H 2.11 -0.77 -1.29", "H 2.34 2.83 -1.42", "H -3.07 2.43 -1.46", "H -3.28 -2.73 -1.37", "H -0.09 5.18 -1.50", "Ge 0.93 1.20 -4.02", "Ge -1.70 -1.48 -4.08", "H -5.56 -0.28 -1.47", "Ge -2.54 1.99 -2.84", "H -8.53 -3.26 -1.38", "Ge 1.96 3.10 -2.89", "Si -5.28 -0.68 -2.89", "Ge -8.10 -3.59 -2.82", "Ge -7.15 -1.68 -4.02", "Si 0.22 4.82 -2.92", "Ge -3.59 -2.43 -2.84"]}, "run_times": ["the ground state of a slab in VASP, in PBEsol and then r²SCAN, with its answer to a field (116 atoms): 950 s on 16 vCPUs (Intel Xeon).", "the ground state of a slab in VASP, in PBEsol and then r²SCAN and then HSE06 (116 atoms): 3,826 s on 16 vCPUs (AMD EPYC).", "a core hole of a slab in VASP, in PBEsol and then r²SCAN, 6 runs (116 atoms): 478 to 815 s each on 16 vCPUs (AMD EPYC).", "a core hole of a slab in VASP, in PBEsol and then r²SCAN and then HSE06, 6 runs (116 atoms): 938 to 2,022 s each on 16 vCPUs (AMD EPYC, Intel Xeon)."]}